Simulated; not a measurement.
{"series": "Core levels after adsorption of the compounds MMe3 on bare Cu(111)", "what_changes": "the central atom M", "about": "These values are gathered from the members' own records, and the series may have further members that aren't given here. A pair of members is compared in the methods that have both. The methods disagree on it if two put it in opposite orders, each by more than any stated margin, and it's otherwise too close to tell if one is within that margin. Signs are counted likewise. A percentage is null where the mean size is within the margin. Agreement between methods doesn't show that they're right.", "quantities": [{"quantity": "shift of the named atom's line from the free molecule's, in eV", "methods_and_checks": ["Plane-wave PAW DFT in VASP 6.6.1, as the difference of total energies with and without a core hole, corrected on a surface for the hole's periodic images. Each functional takes the same structure, which r²SCAN+rVV10 in our DFT code relaxed, mostly from a learned potential's proposal. Each element's binding energies are tied to one measured line, so the functionals' agreement on their size shows little, and it's their changes between members that test them. The runs have a frozen core, and on our test molecules r²SCAN's 2p shifts of Al, Si, P and S were on average 6 to 7% larger than all-electron PySCF's, by up to 0.6 eV, and some metals' were off by as large a share or more. A small shift whose initial- and final-state parts nearly cancel can be off by a larger one. A member with unlike atoms of an element gives the sort that its note names. Unless the quantity names an element, that atom can be of another element from one member to the next, as the one that binds comes first. Outside metals each face has its own zero, its vacuum level, so a change of binding energy between faces includes that of their potentials, and spectra wouldn't show it as it stands. Members can differ in their site and coverage, and their own records have the known errors."], "members": [{"member": "AlMe3", "note": "2p3/2 of Al in AlMe3, bonded to 3 C, and to 3 Cu of the surface; counted from free AlMe3's Al bonded to 3 C; its sort is unchecked against measurements", "r²SCAN": -2.21, "RPBE": -2.33, "PBEsol": -2.12}, {"member": "PMe3", "note": "2p3/2 of P in PMe3, bonded to 3 C, and to Cu of the surface; counted from free PMe3's P bonded to 3 C; its sort is unchecked against measurements", "r²SCAN": -0.07, "RPBE": -0.28, "PBEsol": -0.12}, {"member": "AsMe3", "note": "3d5/2 of As in AsMe3, bonded to 3 C, and to Cu of the surface; counted from free AsMe3's As bonded to 3 C; its sort is unchecked against measurements", "r²SCAN": -0.37, "RPBE": -0.57, "PBEsol": -0.41}, {"member": "InMe3", "note": "3d5/2 of In in InMe3, bonded to 3 C, and to 3 Cu of the surface; counted from free InMe3's In bonded to 3 C; its sort is unchecked against measurements", "r²SCAN": -2.61, "RPBE": -2.7, "PBEsol": -2.52}, {"member": "SbMe3", "note": "3d5/2 of Sb in SbMe3, bonded to 3 C, and to 3 Cu of the surface; counted from free SbMe3's Sb bonded to 3 C; its sort is unchecked against measurements", "r²SCAN": -0.47, "RPBE": -0.66, "PBEsol": -0.49}], "agreement": {"margin": 0.1, "all methods": {"on_each_member's_sign": {"agree": 4, "disagree": 0, "too_close_to_tell": 1}, "on_each_pair's_order": {"agree": 9, "disagree": 0, "too_close_to_tell": 1}}, "RPBE against r²SCAN": {"on_each_member's_sign": {"agree": 4, "disagree": 0, "too_close_to_tell": 1}, "on_each_pair's_order": {"agree": 9, "disagree": 0, "too_close_to_tell": 1}, "mean_difference": -0.162, "mean_absolute_difference_as_percent_of_the_mean_size": 14.1, "mean_absolute_difference_in_changes_between_members_as_percent_of_their_mean_size": 4.6}, "PBEsol against r²SCAN": {"on_each_member's_sign": {"agree": 4, "disagree": 0, "too_close_to_tell": 1}, "on_each_pair's_order": {"agree": 9, "disagree": 0, "too_close_to_tell": 1}, "mean_difference": 0.014, "mean_absolute_difference_as_percent_of_the_mean_size": 5.1, "mean_absolute_difference_in_changes_between_members_as_percent_of_their_mean_size": 5.9}}}, {"quantity": "C 1s binding energy from the Fermi level, in eV", "methods_and_checks": ["Plane-wave PAW DFT in VASP 6.6.1, as the difference of total energies with and without a core hole, corrected on a surface for the hole's periodic images. Each functional takes the same structure, which r²SCAN+rVV10 in our DFT code relaxed, mostly from a learned potential's proposal. Each element's binding energies are tied to one measured line, so the functionals' agreement on their size shows little, and it's their changes between members that test them. The runs have a frozen core, and on our test molecules r²SCAN's 2p shifts of Al, Si, P and S were on average 6 to 7% larger than all-electron PySCF's, by up to 0.6 eV, and some metals' were off by as large a share or more. A small shift whose initial- and final-state parts nearly cancel can be off by a larger one. A member with unlike atoms of an element gives the sort that its note names. Unless the quantity names an element, that atom can be of another element from one member to the next, as the one that binds comes first. Outside metals each face has its own zero, its vacuum level, so a change of binding energy between faces includes that of their potentials, and spectra wouldn't show it as it stands. Members can differ in their site and coverage, and their own records have the known errors."], "members": [{"member": "AlMe3", "note": "1s of C in AlMe3, bonded to 3 H and Al, and to Cu of the surface; its sort is unchecked against measurements", "r²SCAN": 283.43, "RPBE": 283.5, "PBEsol": 283.51}, {"member": "PMe3", "note": "1s of C in PMe3, bonded to 3 H and P; its own record has a doubt; its sort is unchecked against measurements. With a hole in every cell the work function is under 2 eV, so the species probably draws too many electrons.", "r²SCAN": 284.94, "RPBE": 284.94, "PBEsol": 284.85}, {"member": "AsMe3", "note": "1s of C in AsMe3, bonded to 3 H and As; its own record has a doubt; its sort is unchecked against measurements. With a hole in every cell the work function is under 2 eV, so the species probably draws too many electrons.", "r²SCAN": 284.74, "RPBE": 284.74, "PBEsol": 284.67}, {"member": "InMe3", "note": "1s of C in InMe3, bonded to 3 H and In; its sort is unchecked against measurements", "r²SCAN": 282.58, "RPBE": 282.68, "PBEsol": 282.68}, {"member": "SbMe3", "note": "1s of C in SbMe3, bonded to 3 H and Sb; its sort is unchecked against measurements", "r²SCAN": 284.25, "RPBE": 284.28, "PBEsol": 284.25}], "agreement": {"margin": 0.1, "all methods": {"on_each_member's_sign": {"agree": 5, "disagree": 0}, "on_each_pair's_order": {"agree": 10, "disagree": 0}}, "RPBE against r²SCAN": {"on_each_member's_sign": {"agree": 5, "disagree": 0}, "on_each_pair's_order": {"agree": 10, "disagree": 0}, "mean_difference": 0.04, "mean_absolute_difference_as_percent_of_the_mean_size": 0.0, "mean_absolute_difference_in_changes_between_members_as_percent_of_their_mean_size": 4.5}, "PBEsol against r²SCAN": {"on_each_member's_sign": {"agree": 5, "disagree": 0}, "on_each_pair's_order": {"agree": 10, "disagree": 0}, "mean_difference": 0.004, "mean_absolute_difference_as_percent_of_the_mean_size": 0.0, "mean_absolute_difference_in_changes_between_members_as_percent_of_their_mean_size": 8.8}}}, {"quantity": "shift from the substrate's own line, of a surface atom that the species has changed, in eV", "methods_and_checks": ["Plane-wave PAW DFT in VASP 6.6.1, as the difference of total energies with and without a core hole, corrected on a surface for the hole's periodic images. Each functional takes the same structure, which r²SCAN+rVV10 in our DFT code relaxed, mostly from a learned potential's proposal. Each element's binding energies are tied to one measured line, so the functionals' agreement on their size shows little, and it's their changes between members that test them. The runs have a frozen core, and on our test molecules r²SCAN's 2p shifts of Al, Si, P and S were on average 6 to 7% larger than all-electron PySCF's, by up to 0.6 eV, and some metals' were off by as large a share or more. A small shift whose initial- and final-state parts nearly cancel can be off by a larger one. A member with unlike atoms of an element gives the sort that its note names. Unless the quantity names an element, that atom can be of another element from one member to the next, as the one that binds comes first. Outside metals each face has its own zero, its vacuum level, so a change of binding energy between faces includes that of their potentials, and spectra wouldn't show it as it stands. Members can differ in their site and coverage, and their own records have the known errors."], "members": [{"member": "AlMe3", "note": "2p3/2 of surface Cu bonded to 9 Cu, and to C and Al of the species; its sort is unchecked against measurements", "r²SCAN": -0.02, "RPBE": -0.02, "PBEsol": -0.01}, {"member": "PMe3", "note": "2p3/2 of surface Cu bonded to 9 Cu, and to P of the species; its sort is unchecked against measurements", "r²SCAN": 0.3, "RPBE": 0.29, "PBEsol": 0.29}, {"member": "AsMe3", "note": "2p3/2 of surface Cu bonded to 9 Cu, and to As of the species; its sort is unchecked against measurements", "r²SCAN": 0.2, "RPBE": 0.2, "PBEsol": 0.19}, {"member": "InMe3", "note": "2p3/2 of surface Cu bonded to 9 Cu, and to In of the species; its sort is unchecked against measurements", "r²SCAN": -0.16, "RPBE": -0.17, "PBEsol": -0.18}, {"member": "SbMe3", "note": "2p3/2 of surface Cu bonded to 9 Cu, and to Sb of the species; its sort is unchecked against measurements", "r²SCAN": 0.05, "RPBE": 0.04, "PBEsol": 0.03}], "agreement": {"margin": 0.1, "all methods": {"on_each_member's_sign": {"agree": 3, "disagree": 0, "too_close_to_tell": 2}, "on_each_pair's_order": {"agree": 8, "disagree": 0, "too_close_to_tell": 2}}, "RPBE against r²SCAN": {"on_each_member's_sign": {"agree": 3, "disagree": 0, "too_close_to_tell": 2}, "on_each_pair's_order": {"agree": 8, "disagree": 0, "too_close_to_tell": 2}, "mean_difference": -0.006, "mean_absolute_difference_as_percent_of_the_mean_size": 4.1, "mean_absolute_difference_in_changes_between_members_as_percent_of_their_mean_size": 2.6}, "PBEsol against r²SCAN": {"on_each_member's_sign": {"agree": 3, "disagree": 0, "too_close_to_tell": 2}, "on_each_pair's_order": {"agree": 8, "disagree": 0, "too_close_to_tell": 2}, "mean_difference": -0.01, "mean_absolute_difference_as_percent_of_the_mean_size": 9.6, "mean_absolute_difference_in_changes_between_members_as_percent_of_their_mean_size": 6.1}}}]}